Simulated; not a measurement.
{"material": "amorphous SiO₂/largely crystalline HfO₂ with an oxide layer of 75% Tb and 25% Y", "family": "dipole layers between amorphous silica and largely crystalline hafnia", "design": {"dopant": "Tb", "codopant": "Y", "share": 25}, "added_cations_1e14_per_cm2": {"Tb": 5.44, "Y": 1.81}, "method": "Learned potentials made this structure. NEP89 quenched the two films, and PET-MAD relaxed them, and then, with every mass set to 25 u, melted the middle of the stack at 5000 K, held it at 3200 K for 4.5 ps, cooled it to 1400 K in 9 ps and then to 100 K, and relaxed it. r²SCAN in our DFT code at 500 eV (PAW, Γ point, dipole correction) then relaxed it for up to 12 steps, towards 0.12 eV/Å. Atoms tagged 0 stayed where the potentials put them, and those tagged 2 moved as one body. The undoped stacks' and crystalline oxides' values were calculated beforehand in our DFT code, with the same PAW files. A threshold shift is the vacuum step of a blank, which is the same stack with a layer of HfO₂, less this stack's. The learned potential is poor for open 4f shells, so it melted Y in place of Tb, and only the DFT relaxation tells the two apart. There Tb is trivalent, with its 4f electrons held in the core, so their levels are left out of the gap.", "check_against_measurements": "This method missed its check: for six elements, differences between mean shifts were 0.32 V off, where 0.25 was allowed and predicting no change gives 0.44. That supports a large change's direction, and not its size. The other quantities are unchecked. No measured shift was compared for Tb. Measured with Y alone, in other stacks: −0.14 V for 0.1 nm of its oxide, and −0.22 V for 0.7 nm (Zheng et al., IEEE Transactions on Electron Devices, 2022).", "limits": "There is no silicon channel, gate metal or fixed charge, and the layer was put at the interface by hand. The potentials have no explicit long-range electrostatics. PET-MAD's energies favour large dipoles more than r²SCAN's do, so it probably exaggerates differences between layers. The slab's free faces can set its gap. The melt's height is fixed by an assumed volume for each oxide, which the added thickness mostly repeats.", "note": "This is one small glass. Its step scatters from glass to glass by 0.6 to 1.2 V, depending on the layer, so only the mean of many is a prediction. A state's shares are as our DFT code divides it among the atoms, and another division would give other shares.", "caution": "Some of these results are doubtful; see the notes after them.", "zero_of_the_shifts": "The blank only adds HfO₂ to HfO₂, which should shift nothing, yet its vacuum step lies 0.26 ± 0.05 V from that of the stack with no layer, for an unknown cause. So the zero of these shifts is unsure by about that much, and those from the blank were mostly more negative than the measured ones.", "threshold_shift_of_all_cells_V": {"mean": -0.45, "standard_error": 0.07, "cells": 126, "mean_from_the_stack_with_no_layer": -0.193}, "r2SCAN": {"vacuum_step_hafnia_less_silica_eV": -0.167, "slab_gap_eV": 4.054, "highest_filled_state_shares": {"O": 0.94, "Si": 0.0, "Hf": 0.03, "Tb": 0.02, "Y": 0.0}, "lowest_empty_state_shares": {"O": 0.63, "Si": 0.29, "Hf": 0.02, "Tb": 0.06, "Y": 0.0}, "threshold_shift_V": -1.451, "largest_force_left_eV_per_angstrom": 0.497, "dopants": {"Tb": {"effective_coordination_number": 5.02, "oxygen_bond_angstrom": 2.265, "share_of_its_oxygens_on_Si": 0.62, "share_of_its_oxygens_on_Hf": 0.38}, "Y": {"effective_coordination_number": 6.32, "oxygen_bond_angstrom": 2.316, "share_of_its_oxygens_on_Si": 0.33, "share_of_its_oxygens_on_Hf": 0.75}}, "Si_O_Si_bridges": 41, "oxygens_on_one_Si": 14, "O_O_bonds": 0}, "structure_from_the_learned_potentials": {"cell_angstrom": [10.5, 10.5, 30.0], "elements": "O O O O O O Si Si O Si Si O Si Si O O O Si O O O O O Si O Si O O O O O O Si O O Si Si Si O Si O O O O Si O O O Si O O Si Si Si O Si O O O Si O Si O O O Si O O O Si O O O Hf O Hf O O Hf O O O O O Hf Hf O O O O O O Hf O Hf O O O O Hf O O O O O O Hf Hf Hf Hf O O Hf O O O Hf Hf O O O Hf O O O Hf Hf Hf O Hf O O O Hf Hf O O Hf O O O O O Hf O O O O Tb Tb O O Y O O Tb O Tb O O O Tb Tb Y", "tags": "01001011010111000000111110000110010111011001010100001110001000111111111121122112221212221211211211112221111212112222212221212222212112111211211111111111111111111111", "positions_angstrom": [[6.141, 8.973, 7.783], [9.628, 5.855, 11.112], [9.391, 1.949, 9.543], [10.166, 5.298, 6.737], [0.902, 7.651, 10.321], [6.963, 2.756, 8.895], [8.347, 3.201, 9.651], [10.254, 2.252, 14.487], [1.742, 6.793, 5.965], [4.639, 8.799, 10.947], [8.683, 5.002, 7.343], [5.629, 8.194, 15.046], [8.256, 5.158, 11.681], [1.053, 6.501, 14.311], [5.403, 3.307, 6.938], [3.148, 7.397, 8.142], [1.824, 9.548, 8.466], [3.17, 6.574, 6.737], [3.683, 3.306, 8.915], [4.172, 9.455, 9.532], [6.12, 9.34, 11.33], [6.116, 1.215, 12.524], [2.6, 6.431, 14.818], [2.988, 3.994, 10.304], [4.735, 7.2, 10.72], [0.199, 6.823, 6.487], [8.494, 9.266, 7.059], [4.538, 7.1, 6.009], [6.724, 8.22, 5.488], [2.348, 2.734, 11.09], [2.653, 9.56, 14.67], [7.877, 6.436, 7.122], [0.592, 8.653, 9.053], [1.761, 5.128, 10.339], [10.077, 9.801, 9.536], [9.011, 0.395, 10.028], [2.486, 9.903, 13.075], [6.921, 9.103, 15.154], [7.638, 0.006, 9.297], [7.812, 4.374, 14.616], [3.506, 7.826, 20.58], [3.407, 5.007, 6.989], [8.854, 4.558, 8.916], [2.862, 1.032, 12.977], [5.357, 8.448, 6.426], [8.277, 5.27, 13.294], [4.016, 9.436, 6.768], [9.667, 0.752, 14.689], [8.147, 7.855, 6.277], [7.968, 3.675, 6.658], [6.979, 1.038, 6.95], [7.304, 10.127, 7.771], [2.092, 2.443, 12.655], [5.358, 5.746, 10.421], [7.367, 9.651, 13.617], [4.506, 4.257, 7.904], [0.11, 7.644, 7.889], [5.345, 5.358, 8.818], [3.955, 1.793, 15.763], [3.329, 9.028, 8.216], [9.567, 7.525, 5.509], [6.842, 2.643, 7.286], [8.22, 3.589, 11.212], [8.522, 0.147, 11.608], [3.602, 9.136, 12.154], [6.944, 10.416, 12.211], [4.304, 4.65, 11.064], [0.352, 5.324, 15.222], [6.863, 5.755, 11.044], [0.737, 6.216, 11.087], [1.087, 6.347, 12.674], [0.978, 9.716, 12.611], [10.472, 3.615, 24.51], [3.53, 9.31, 19.186], [9.013, 5.4, 18.616], [10.47, 10.305, 22.985], [5.221, 9.187, 22.698], [7.09, 5.345, 20.784], [5.281, 6.611, 20.36], [5.22, 6.465, 22.499], [5.221, 3.935, 22.689], [6.968, 3.616, 24.508], [1.594, 5.403, 18.91], [8.72, 9.19, 22.692], [5.199, 1.563, 20.418], [6.97, 5.054, 22.979], [10.473, 6.421, 24.45], [10.468, 1.172, 24.462], [10.477, 2.617, 20.721], [1.72, 9.185, 22.693], [10.4, 5.299, 20.874], [1.777, 8.202, 18.726], [1.72, 7.713, 24.082], [3.528, 0.088, 20.819], [3.438, 4.173, 18.996], [8.721, 3.94, 22.696], [8.54, 0.119, 18.842], [5.298, 8.105, 18.8], [3.498, 4.661, 17.091], [7.001, 9.224, 19.29], [5.228, 1.214, 22.501], [8.72, 6.467, 22.496], [3.467, 8.861, 24.512], [9.113, 2.681, 18.544], [0.006, 10.117, 17.112], [10.456, 7.825, 20.482], [5.284, 1.199, 17.112], [1.72, 2.466, 24.087], [8.741, 6.623, 20.328], [5.22, 7.714, 24.085], [6.976, 2.569, 20.247], [1.873, 0.22, 18.854], [10.473, 5.052, 22.979], [3.471, 6.418, 24.454], [1.725, 6.462, 22.496], [10.469, 8.862, 24.509], [3.47, 10.299, 22.984], [0.033, 9.373, 19.032], [6.97, 6.422, 24.453], [6.971, 8.863, 24.511], [8.722, 1.22, 22.501], [1.775, 1.549, 20.391], [1.722, 3.933, 22.692], [7.053, 7.836, 20.67], [3.472, 3.612, 24.509], [3.471, 5.051, 22.979], [8.72, 7.717, 24.081], [5.222, 2.468, 24.083], [3.473, 1.17, 24.453], [8.717, 1.494, 20.368], [1.716, 1.213, 22.504], [8.708, 8.066, 18.594], [5.265, 5.254, 18.916], [6.971, 10.305, 22.986], [0.044, 4.038, 19.265], [10.459, 0.076, 20.712], [3.456, 5.349, 20.791], [8.721, 2.467, 24.088], [7.005, 0.055, 20.887], [1.686, 2.883, 18.755], [6.975, 1.173, 24.461], [3.718, 9.803, 17.137], [4.799, 2.572, 18.553], [1.739, 6.775, 20.364], [6.363, 3.774, 14.336], [6.742, 10.371, 16.194], [8.308, 8.384, 15.52], [7.88, 5.246, 15.979], [1.932, 0.476, 16.517], [9.297, 6.726, 16.541], [8.943, 3.156, 14.759], [6.894, 2.337, 16.983], [8.752, 1.119, 16.859], [3.473, 2.651, 20.657], [0.22, 7.782, 14.822], [3.735, 8.004, 15.832], [2.952, 3.489, 13.541], [4.907, 2.401, 13.815], [0.849, 2.375, 15.701], [0.516, 2.477, 13.06], [5.403, 0.138, 18.921], [2.281, 4.188, 15.565], [9.7, 9.345, 13.723], [7.044, 3.998, 18.494]]}, "structure_after_r2SCAN": {"cell_angstrom": [10.5, 10.5, 30.0], "elements": "O O O O O O Si Si O Si Si O Si Si O O O Si O O O O O Si O Si O O O O O O Si O O Si Si Si O Si O O O O Si O O O Si O O Si Si Si O Si O O O Si O Si O O O Si O O O Si O O O Hf O Hf O O Hf O O O O O Hf Hf O O O O O O Hf O Hf O O O O Hf O O O O O O Hf Hf Hf Hf O O Hf O O O Hf Hf O O O Hf O O O Hf Hf Hf O Hf O O O Hf Hf O O Hf O O O O O Hf O O O O Tb Tb O O Y O O Tb O Tb O O O Tb Tb Y", "tags": "01001011010111000000111110000110010111011001010100001110001000111111111121122112221212221211211211112221111212112222212221212222212112111211211111111111111111111111", "positions_angstrom": [[6.141, 8.973, 7.783], [9.738, 5.858, 10.925], [9.391, 1.949, 9.543], [10.166, 5.298, 6.737], [0.999, 7.638, 10.268], [6.963, 2.756, 8.895], [8.349, 3.202, 9.657], [10.361, 2.382, 14.107], [1.742, 6.793, 5.965], [4.718, 8.822, 10.926], [8.683, 5.002, 7.343], [5.792, 8.263, 15.132], [8.361, 5.254, 11.555], [1.289, 6.536, 14.139], [5.403, 3.307, 6.938], [3.148, 7.397, 8.142], [1.824, 9.548, 8.466], [3.17, 6.574, 6.737], [3.683, 3.306, 8.915], [4.172, 9.455, 9.532], [6.203, 9.353, 11.305], [6.176, 1.384, 12.21], [2.847, 6.49, 14.532], [3.105, 3.964, 10.32], [4.798, 7.218, 10.696], [0.199, 6.823, 6.487], [8.494, 9.266, 7.059], [4.538, 7.1, 6.009], [6.724, 8.22, 5.488], [2.656, 2.64, 11.102], [2.825, 9.452, 14.609], [7.877, 6.436, 7.122], [0.592, 8.653, 9.053], [1.875, 5.068, 10.266], [10.077, 9.801, 9.536], [9.017, 0.398, 10.017], [2.6, 9.864, 13.062], [7.082, 9.163, 15.131], [7.638, 0.006, 9.297], [8.007, 4.575, 14.409], [4.122, 8.273, 20.163], [3.407, 5.007, 6.989], [8.854, 4.558, 8.916], [2.861, 1.037, 13.14], [5.357, 8.448, 6.426], [8.42, 5.559, 13.136], [4.016, 9.436, 6.768], [9.704, 0.915, 14.302], [8.147, 7.855, 6.277], [7.968, 3.675, 6.658], [6.979, 1.038, 6.95], [7.304, 10.127, 7.771], [2.198, 2.437, 12.627], [5.426, 5.776, 10.402], [7.302, 9.91, 13.645], [4.506, 4.257, 7.904], [0.11, 7.644, 7.889], [5.345, 5.358, 8.818], [4.375, 2.191, 15.423], [3.329, 9.028, 8.216], [9.567, 7.525, 5.509], [6.842, 2.643, 7.286], [8.243, 3.648, 11.207], [8.56, 0.134, 11.586], [3.737, 9.182, 12.139], [6.95, 10.506, 12.171], [4.441, 4.626, 11.091], [0.658, 5.413, 15.182], [6.962, 5.828, 10.917], [0.846, 6.176, 10.979], [1.196, 6.227, 12.539], [1.125, 9.7, 12.501], [11.135, 4.067, 24.026], [4.17, 9.74, 18.753], [9.58, 5.704, 18.229], [11.133, 10.758, 22.501], [5.883, 9.639, 22.214], [7.716, 5.802, 20.366], [5.943, 7.037, 19.896], [5.883, 6.917, 22.014], [5.884, 4.388, 22.204], [7.631, 4.068, 24.024], [2.216, 5.777, 18.455], [9.383, 9.643, 22.208], [5.838, 2.033, 19.968], [7.633, 5.506, 22.494], [11.136, 6.874, 23.966], [11.131, 1.624, 23.978], [11.174, 3.039, 20.213], [2.382, 9.638, 22.209], [11.054, 5.724, 20.392], [2.548, 8.499, 18.119], [2.382, 8.165, 23.598], [4.118, 0.564, 20.354], [4.131, 4.645, 18.524], [9.384, 4.393, 22.212], [9.283, 0.42, 18.477], [5.872, 8.483, 18.347], [4.06, 5.438, 16.664], [7.601, 9.637, 18.737], [5.891, 1.667, 22.017], [9.383, 6.92, 22.012], [4.13, 9.314, 24.028], [9.732, 3.016, 18.089], [0.548, 10.28, 16.618], [11.13, 8.231, 19.936], [5.774, 1.469, 16.693], [2.383, 2.919, 23.603], [9.342, 7.018, 19.867], [5.882, 8.167, 23.601], [7.614, 2.983, 19.761], [2.412, 0.556, 18.39], [11.135, 5.504, 22.495], [4.134, 6.871, 23.97], [2.388, 6.915, 22.012], [11.131, 9.315, 24.025], [4.133, 10.752, 22.5], [0.666, 9.763, 18.575], [7.632, 6.874, 23.969], [7.634, 9.316, 24.027], [9.384, 1.672, 22.017], [2.413, 1.951, 19.888], [2.385, 4.386, 22.208], [7.671, 8.284, 20.161], [4.134, 4.065, 24.025], [4.134, 5.504, 22.495], [9.382, 8.17, 23.596], [5.885, 2.92, 23.599], [4.136, 1.623, 23.969], [9.35, 1.892, 19.916], [2.379, 1.665, 22.02], [9.273, 8.373, 18.13], [5.954, 5.625, 18.483], [7.633, 10.758, 22.502], [0.663, 4.437, 18.777], [11.132, 0.504, 20.274], [4.11, 5.784, 20.288], [9.384, 2.92, 23.603], [7.664, 0.486, 20.39], [2.334, 3.312, 18.035], [7.638, 1.625, 23.977], [4.352, 10.212, 16.728], [5.441, 3.01, 18.031], [2.396, 7.175, 19.882], [6.532, 4.063, 14.105], [7.225, 10.321, 16.31], [8.478, 8.377, 15.16], [8.174, 5.333, 15.826], [2.488, 0.663, 15.988], [9.643, 6.928, 16.275], [9.144, 3.391, 14.331], [7.479, 2.459, 16.502], [9.38, 1.379, 16.515], [4.069, 3.11, 20.116], [0.408, 7.816, 14.548], [3.92, 7.766, 15.979], [2.935, 3.586, 13.48], [5.076, 2.8, 13.37], [0.944, 2.458, 15.34], [0.59, 2.526, 12.668], [5.963, 0.56, 18.562], [2.583, 4.312, 15.595], [9.764, 9.415, 13.517], [7.63, 4.267, 17.879]]}, "notes_on_the_results": {"known_limit": "Where our DFT code holds a lanthanide's 4f shell in the core, it uses pslibrary's PAW files with an added f projector. That projector was set by agreement with VASP, so a repeat in VASP isn't wholly independent. "}, "run_times": ["melt and quench of 2 cells with the learned potential PET-MAD, 64 runs (164 atoms): 2,499 to 4,549 s each on 4 vCPUs (AMD EPYC, Intel Xeon).", "r²SCAN relaxation in our DFT code, 127 runs (164 atoms): 147 to 1,082 s each on 16 vCPUs (AMD EPYC, Intel Xeon).", "HSE06 single point in our DFT code, 4 runs (164 atoms): 562 to 1,181 s each on 16 vCPUs (AMD EPYC, Intel Xeon)."]}